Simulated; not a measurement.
{"formula": "KIO3", "space_group": "R3m", "property": "the electronic and static permittivities, Born charges and optical vibrations at Γ", "method": {"name": "the dielectric response, starting from the crystal as relaxed in revPBE", "program": "our DFT code", "run_in": "revPBE", "as_run": ["Our DFT code calculated the response to a field and the vibrations at Γ by perturbation theory in revPBE, for the relaxed crystal."], "by_quantity": ["birefringence: revPBE, of the electrons alone, at long wavelengths; in size", "refractive index: revPBE, of the electrons alone, at long wavelengths"], "in_general": "Perturbation theory gives the electronic permittivity and, except in most magnets, the Born charges. Where it can't take the ground state's functional, another stands in. Harmonic vibrations give the ions' part. Against measurements, r²SCAN's electronic permittivity was typically 5% off (HSE06's 2%), at worst 31% high or 66% low, and the top frequency 3%. Across 120 crystals, r²SCAN's static permittivity was typically 4% off below 20, and 21% above. Our DFT code gives the electrons' response and force constants. A repeat uses VASP. Our own scripts take slopes where runs give only forces or Berry phases, impose symmetry and sum rules, find the modes, and apply Gonze and Lee's formulas.", "caveats": ["At room temperature the crystal is triclinic, so a measurement may be of that form and not of this one."]}, "notes": ["Our DFT code calculated the response to a field and the vibrations at Γ by perturbation theory in revPBE, for the relaxed crystal."], "structure": {"cell": {"a": 6.458, "c": 8.968}, "sites": [["K", "3a", 0, 0, 0], ["I", "3a", 0, 0, 0.5281], ["O", "9b", 0.1474, 0.8526, 0.4375]], "relaxed_in": "revPBE", "starting_structure": "a calculated one from the Materials Project"}, "values": {"electronic_permittivity": 2.89, "static_permittivity": 8.5, "refractive_index": 1.699, "birefringence": 0.109, "lowest_optical_vibration_at_Γ_in_cm⁻¹": 57, "highest_vibration_at_Γ_without_the_longitudinal_shift_in_cm⁻¹": 727, "highest_vibration_at_Γ_with_the_longitudinal_shift_in_cm⁻¹": 771}, "notes_on_the_results": {"notes": ["Electronic permittivity ε∞, with the ions held: 3.01 in the plane of a and b and 2.64 along c, with a mean of 2.89. Well below the gap and above the vibrations, the mean gives a refractive index of 1.699, and the birefringence is 0.109, with the lower index for a field along c.", "Born charges in e, as means over directions: K +1.25, I +2.90 (principal values +2.09, +3.31 and +3.31), O −1.38 (principal values −2.49, −0.85 and −0.81). For a shift and a field along c they are +1.16, +2.09 and −1.08.", "Static permittivity, with the ions free and the cell held: 9.77 in the plane of a and b and 6.02 along c, with a mean of 8.52. Of the 5.63 that the ions add to the mean, 3.84 comes from the vibration at 74 cm⁻¹ (kinetic energy 80% K and 10% O) and 0.89 from that at 83 cm⁻¹ (82% K and 14% I). The polar vibrations' mean frequency, weighted by what each adds and taken over inverse squares, is 82 cm⁻¹.", "Optical vibrations at Γ, without the longitudinal shift, in cm⁻¹: 57, 74* (×2), 83*, 139* (×2), 273* (×2), 321*, 704* (×2), 727*. Those marked * are infrared-active. The lowest one's kinetic energy is 100% O, and the highest one's 93% O. With the field that a long polar wave brings, the highest frequency in any direction is 771 cm⁻¹, and that vibration's kinetic energy is 86% O and 14% I."]}, "run_times": {"this_calculation": ["Our DFT code, revPBE DFPT Γ-point phonons, permittivity and Born charges with their ground state (5 atoms, 108 k-points, 144-point k-mesh for the field's response in a reduced basis): 42 s on 4 vCPUs (AMD EPYC)."]}}